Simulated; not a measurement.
{"fragment": "HCO", "formula": "CHO", "covered_by": "Cl*, 10 in the cell, or 8.9 a nm²", "face": "Mo(110)", "about": "Part of a network of reactions for the thermal atomic layer deposition of Mo on itself. The slab was cut from the crystal at rev-vdW-DF2's lattice (a = 3.149 Å), and is 6.7 Å thick, with its lowest 50% of atoms held. In rev-vdW-DF2's tests of this slab with Cl, CO and an adatom, a finer k-mesh than the energies' moved an energy of adsorption by up to 0.03 eV (1.5%), a wider cell (where the site was the same) by 0.02 eV (0.8%), and more held layers by 0.02 eV (0.9%), where the percentages are of those energies' mean size. ", "method": "Plane-wave PAW DFT in our DFT code. rev-vdW-DF2 made the structures and vibrations, from starts that learned potentials proposed, and r²SCAN+rVV10, optB88-vdW and RPBE are single points on those structures. optB88-vdW is close kin to rev-vdW-DF2, so their agreement shows little. RPBE has no dispersion, so it binds large fragments too weakly, to the slab and to each other. A star marks what is adsorbed. Energies are electronic, with no zero-point energy unless they say so. PET-MAD ran with D3 dispersion. The slab is Mo64, with its lowest 32 atoms held, in a cell of 1.12 nm² by 22.5 Å, with a dipole correction. Its k-mesh is 2×2 shifted for structures and 3×3 for energies, which are extrapolated from a Gaussian smearing of 0.2 eV. Each energy had a search for lower electronic states. rev-vdW-DF2's also tested for a magnet, and the other methods have spin only where it found one. In a bond or a structure the slab's atoms are marked (s) and the layer's (l), and z is from the slab's highest atom under the layer alone. Atoms count as bonded within 1.22 times the sum of their covalent radii plus 0.1 Å, and hollows of different stacking aren't told apart. Wavenumbers are with the slab held still, so by the reduced mass the stretch of a bond to one of its atoms is too low, by up to about half where that atom is much the lighter. The layer is held still too, so the stretch of a heavy atom's bond to one of its light atoms can be several times too low. The layer's copies are spectators, and whatever the equation names is added to them. Every structure has that same count, which stay whole on the slab but are arranged anew, and its energy is taken against the layer alone, as its own search arranged it, which needn't be the lowest way. What is added can squeeze the spectators into the rest of a small cell, which can cost more than on a wide face at this coverage. Only a metal atom that is added, bare or in a complex, may bond to spectators, and not if one of its ligands is their like. Any other bond to one counts as another species, and so as another step. Whether such a layer would form, or last at a process's temperature, isn't tested here.", "the_layer_alone_in_rev-vdW-DF2": {"copies_by_their_bonds": {"Cl to 3 Mo": 10}}, "known_errors": ["Against 9 binding energies of H, O and small molecules on Ru, Rh and Ir, derived from measurements, the mean absolute error was 0.33 eV (29% of the mean size) in rev-vdW-DF2, 0.49 (43%) in r²SCAN+rVV10, 0.33 (29%) in optB88-vdW and 0.29 (25%) in RPBE. In rev-vdW-DF2, all of them were too strong. RPBE's error is mostly that of NH₃ and two alkanes, which it binds too weakly or not at all. In rev-vdW-DF2, 7 differences between them of over 0.2 eV (0.61 on average) were 25% off, and 100% had the right sign. So rev-vdW-DF2 missed our pass mark (0.2 eV and 25%, with differences under 50% off and 85% right in sign). Trends between faces are barely tested. No measured case had a halogen, a precursor or a large ligand, or was on Mo or a compound.", "That check is of clean faces. Among spectators only two values were checked, water's binding among O on Ru and CO's barrier to burning among O on Rh (with 0.44 of a layer, against the measured 0.5), and the mean absolute error was 0.18 eV (20% of the mean size) in rev-vdW-DF2, 0.33 (37%) in r²SCAN+rVV10, 0.18 (21%) in optB88-vdW and 0.27 (30%) in RPBE. These are too few for a pass.", "A lower arrangement may exist. A fragment that is no step's reactant has seldom had such a start.", "Of 161 random states and tops on covered faces, a search twice as long from another seed found one lower by over 0.1 eV for 29 (18%), by 1.12 eV at most, and only a higher one for 25. It found one for 1 of the 2 that had none.", "In 14 random cases with no spin in the narrower cells, VASP's r²SCAN+rVV10 gave the saddles' heights over their two ends within 0.008 eV of this program's on average (1.0% of their mean size), and 0.04 eV at worst."], "search": "The learned potential PET-MAD relaxed 72 starts, and then 32 changes to the lowest. Some were set aside, as it broke up (9 starts); it bonded to a spectator (6 starts); a spectator rose out of contact with the slab (5 starts). Another learned potential relaxed the lowest again. DFT relaxed 5 of the proposed structures.", "reaction": "CH4(g) + H2O(g) → HCO* + 2.5 H2(g)", "its_energy_eV": {"covered": {"rev-vdW-DF2": 1.69, "r²SCAN+rVV10": 1.75, "optB88-vdW": 1.75, "RPBE": 2.94, "range": "1.25 eV, 62% of their mean size (0.06 eV without RPBE)", "signs": "agree"}, "clean": {"rev-vdW-DF2": 0.19, "r²SCAN+rVV10": 0.25, "optB88-vdW": 0.16, "RPBE": 0.96}}, "rise_from_the_clean_face_eV": {"rev-vdW-DF2": 1.5, "r²SCAN+rVV10": 1.5, "optB88-vdW": 1.6, "RPBE": 1.98, "range": "0.48 eV, 29% of their mean size (0.10 eV without RPBE)", "signs": "agree"}, "in_rev-vdW-DF2": {"bonded": "C to 3 Mo; O to 2 Mo", "bonded_on_the_clean_face": "C to 3 Mo; O to 2 Mo", "bonds_to_the_slab_Å": {"C1–Mo(s)": [2.14, 2.29, 2.37], "O3–Mo(s)": [2.06, 2.08]}, "own_bonds_Å": {"C1–H2": 1.1, "C1–O3": 1.41}, "bader_charge_e": -1.1, "bader_charges_e": {"C1": -0.12, "H2": 0.06, "O3": -1.04}, "work_function_eV": {"the_layer_alone": 4.63, "with_it": 4.61}, "wavenumbers_cm-1": "217 379 439 450 507 740 918 1230 2932", "to_the_nearest_spectators_Å": ["O3–Cl(l) 2.89", "O3–Cl(l) 2.90", "C1–Cl(l) 3.04"], "structure_Å": "C1 0.00 0.00 1.17; H2 0.21 -0.38 2.19; O3 -0.47 1.32 1.29; Mo(s) -1.06 -1.12 -0.32; Mo(s) 0.85 1.69 -0.25; Mo(s) 1.68 -0.84 -0.13; Mo(s) -1.91 1.61 -0.19; Cl(l) 2.04 2.67 1.74; Cl(l) -3.27 0.67 1.70; Cl(l) -1.66 -2.49 1.72"}, "run_times": ["a search for a fragment's layers with the learned potential PET-MAD (80 atoms): 1,005 s on 16 vCPUs (AMD EPYC).", "anneals by molecular dynamics, and relaxations with a learned potential, and not DFT (74 atoms): 76 s on one shared H100.", "relaxations with a learned potential, and not DFT, 2 runs (74 to 77 atoms): 2 to 3 s each on one shared H100.", "rev-vdW-DF2 relaxation of a slab in our DFT code, 10 runs (74 to 77 atoms): 46 to 201 s each on 16 vCPUs (AMD EPYC, Intel Xeon).", "rev-vdW-DF2 single point on a slab in our DFT code, with a search for lower electronic states, 3 runs (74 to 77 atoms): 24 to 348 s each on 16 vCPUs (AMD EPYC).", "a search for a fragment's poses with the learned potential PET-MAD (67 atoms): 72 s on 16 vCPUs (AMD EPYC).", "a search for a fragment's poses among spectators with the learned potential PET-MAD (77 atoms): 356 s on 16 vCPUs (AMD EPYC).", "r²SCAN+rVV10 single point on a slab in our DFT code, with a search for lower electronic states, 2 runs (74 to 77 atoms): 142 to 485 s each on 16 vCPUs (AMD EPYC).", "optB88-vdW single point on a slab in our DFT code, with a search for lower electronic states, 2 runs (74 to 77 atoms): 40 to 56 s each on 16 vCPUs (AMD EPYC, Intel Xeon).", "RPBE single point on a slab in our DFT code, with a search for lower electronic states, 2 runs (74 to 77 atoms): 28 to 81 s each on 16 vCPUs (AMD EPYC, Intel Xeon).", "rev-vdW-DF2 force constants of an adsorbate by finite differences in our DFT code (77 atoms): 251 s on 16 vCPUs (AMD EPYC)."]}